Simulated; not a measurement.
{"formula": "Y2ZnSe", "space_group": "R-3m", "property": "optical response and colour of a metal", "method": {"name": "r²SCAN", "program": "dft", "known_error": "In our tests on 21 metals, its reflectance near 633 nm missed the measured one by 4 percentage points in the median, but by 19 to 28 in copper, TiN and AuAl₂, and in an earlier test by 38 in VN."}, "notes": ["The spectrum is that of independent particles, without local fields or spin–orbit coupling. The free electrons' damping isn't calculated, but taken as 0.1 eV. The transitions between bands are smeared by 0.1 eV, and their lifetimes, which would smooth peaks and dips, are left out.", "A reflectance is a flat surface's at normal incidence, and the colour is that of its mirror reflection in daylight. They and ε are means over polarisations. The film is free-standing and has that mean ε, and the sunlight is AM1.5G. The sphere is far smaller than the wavelength, and a value for a range is a mean over photon energy.", "The lowest plasmon is taken as the first energy at which ε₁ rises through zero with an ε₂ under 2, or under 5 if that zero is sharp. The strongest peak of energy loss can lie far higher. Over 8 eV ε₁ often grazes zero, so the plasmon can be many eV wide, and another zero could have counted. Its energy hasn't been tested against measurement."], "caution": "The crystal's structure or ground state is in some doubt; see the notes after the results.", "values": {"unscreened_plasma_energy_of_free_electrons_eV": 3.47, "least_unscreened_plasma_energy_over_polarisations_eV": 2.6, "polarisation_of_plasmon_and_onset": "across c", "lowest_plasmon_eV": 14.22, "interband_onset_eV": null, "reflectance_percent": {"450 nm": 33, "550 nm": 41, "633 nm": 48, "650 nm": 48}, "permittivity_at_633_nm": {"ε1": -0.79, "ε2": 12}, "interband_ε2": {"0.5 eV": 28, "0.75 eV": 27, "1 eV": 19, "1.25 eV": 11, "1.5 eV": 12, "2 eV": 11, "3 eV": 6.6, "5 eV": 6.0}, "plasmonic_quality_−ε1/ε2_at_633_nm": 0.06, "colour_CIELAB": {"L*": 71, "a*": 1, "b*": 10, "C*": 10}, "sunlight_absorbed_by_an_opaque_piece_percent": 53, "daylight_through_a_10_nm_film_percent": 42, "width_of_hyperbolic_range_eV": 0.0, "absorption_of_a_small_sphere_in_water_um2_per_um3": {"400 to 700 nm": 25, "700 to 1350 nm": 9.8}, "mean_interband_ε2_from_800_to_2500_nm": 19}, "structure": {"cell": {"a": 3.944, "c": 21.923}, "sites": [["Y", "6c", 0, 0, 0.248], ["Zn", "3a", 0, 0, 0], ["Se", "3b", 0, 0, 0.5]], "relaxed_in": "r²SCAN", "starting_structure": "a calculated one from the Alexandria database"}, "ground_state": {"method": "r²SCAN", "program": "dft", "energy_above_hull_meV_per_atom": 58, "magnetic_order": "none"}, "notes_on_the_results": {"notes": ["The free electrons' plasma energy is 3.47 eV (3.8 across c and 2.6 along c). The plasmon is given for light polarised across c, where the crystal conducts best. That polarisation's ε₁ first rises through zero at 1.41 eV, but with an ε₂ of 8.7 that is too damped to count as a plasmon. The lowest zero that is sharp, or has little loss, is the plasmon at 14.22 eV.", "Up to 8 eV, the mean ε₂ of the transitions between bands has a local peak of 7.5 at 4.4 eV. For light polarised across c, the ε₂ of the transitions between bands is already over 1 at 0.3 eV, the lowest energy that is looked at, so no onset is given. A clear window, in which it stays under 1 just above the plasmon, is looked for only where the plasmon lies under 5 eV.", "At 633 nm, by axis, ε is 0.47 + 13i across c and −3.3 + 10i along c. Depending on the polarisation, it reflects 46% across c and 51% along c, a contrast of 5 points.", "Between 0.5 and 5 eV, a small sphere of it in water absorbs with its most prominent peak at 1.32 eV, where its cross-section for each volume is 14 μm² per μm³ and ε is −2.9 + 8.9i for the polarisation that absorbs most. By 5 eV that cross-section has risen further, to 51. The sphere's plasmon needs ε₁ near −3.5 and a small ε₂.", "From 5.88 eV to 7.19 eV, ε₁ is negative for one polarisation and positive for another, and that is the widest of several such stretches. But to count as hyperbolic it has to be larger in size than ε₂ in both, and no such range is 0.05 eV wide. Within that stretch it comes nearest at 6.52 eV, where ε is −1.7 + 5.2i across c and 2.9 + 6.0i along c.", "The remaining notes are on the crystal's structure and ground state.", "The crystal lies 58 meV per atom above another structure of this formula, one from Alexandria in space group Cmcm."]}, "run_times": {"this_property": ["r²SCAN single point with independent-particle optics (4 atoms, 722 k-points, 361-point k-mesh for the optics, 64 bands, k·p interpolation between the k-points): 42 s on 4 vCPUs (AMD EPYC)."]}}